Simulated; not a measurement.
{"formula": "ZnSb2O6", "space_group": "P-31m", "property": "refractive index and optical absorption", "method": {"name": "r²SCAN by independent particles, moved to HSE06's gap, without excitons, local fields, phonons or spin–orbit coupling", "program": "dft", "known_error": "In our tests on 54 crystals with direct gaps over 1.2 eV, it missed the refractive index measured below the gap by 3% on average, while Abbe numbers were about a quarter too high, and absorption near the edge was often only half the measured."}, "notes": ["If p, d or f levels of Sb form a band edge, spin–orbit coupling mixes them, which can shrink the spread between polarisations.", "The onsets share the error of HSE06's gap. In our tests on 31 oxides and halides of Zn, Cd, Ga, In, Ge, Sn or Sb, HSE06's gap was nearly always narrower than the measured one, by 0.55 eV on average.", "The remaining notes are on the crystal's structure and ground state.", "The gap of an oxide of Zn, Cd, In or tetravalent Sn in r²SCAN is often half the real one."], "caution": "The crystal's structure or ground state is in some doubt; see the notes after the results.", "structure": {"cell": {"a": 5.186, "c": 4.493}, "sites": [["Zn", "1a", 0, 0, 0], ["Sb", "2d", "1/3", "2/3", 0.5], ["O", "6k", 0.3514, 0, 0.2632]], "relaxed_in": "r²SCAN", "starting_structure": "a calculated one from the Open Quantum Materials Database"}, "values": {"refractive_index_at_long_wavelengths": 1.94, "electronic_permittivity": 3.75, "refractive_index_at_589_nm": 1.97, "refractive_index_at_589_nm_by_polarisation": {"across c": 2.0, "along c": 1.93}, "birefringence_at_long_wavelengths": 0.075, "birefringence_at_589_nm": 0.072, "abbe_number": 34, "onset_of_direct_absorption_at_1_per_μm_eV": 3.67, "onset_above_band_gap_eV": 0.2, "onset_of_direct_absorption_at_10_per_μm_eV": 5.35, "direct_absorption_at_589_nm_per_μm": 0, "efficiency_of_an_ideal_solar_cell_0.5_μm_thick_by_direct_absorption_percent": 0.6}, "ground_state": {"method": "r²SCAN", "program": "dft", "energy_above_hull_meV_per_atom": 79, "magnetic_order": "none"}, "notes_on_the_results": {"notes": ["Every transition is moved up by 1.10 eV, which makes the least direct gap 3.60 eV, as in HSE06. The band gap in HSE06 is 3.47 eV, and without phonons nothing is absorbed between the two.", "The transition across r²SCAN's least direct gap, at Γ, is allowed: its Kane energy 2|p|²/m is 1.75 eV, as a mean over polarisations (0.00 across c and 5.2 along c).", "Some polarisation reaches 1 per μm at 3.60 eV, and at 4.17 eV all of them do, a spread of 0.56 eV. By axis, it is first reached at 4.17 eV across c and 3.60 eV along c.", "Up to 11 eV, the mean ε₂, smoothed by 0.1 eV, has peaks of 2.2 at 6.9 eV and 5.8 at 10.3 eV.", "The remaining notes are on the crystal's structure and ground state.", "The crystal lies 79 meV per atom above another structure of this formula, a measured one (COD 9004697) in space group P4_2/mnm."]}, "run_times": {"this_property": ["HSE06 single point with band energies (9 atoms, 96 k-points, bands at 2 k-points): 14 s on 16 vCPUs (AMD EPYC).", "r²SCAN single point with independent-particle optics (9 atoms, 192 k-points, 64 bands, k·p interpolation between the k-points): 21 s on 4 vCPUs (AMD EPYC).", "r²SCAN single point with independent-particle optics (9 atoms, 192 k-points, 1 k-point for the optics, 13 empty bands): 8 s on 4 vCPUs (AMD EPYC).", "Together these used 5.7 vCPU-minutes."]}}